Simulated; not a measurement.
{"formula": "ScMg2Au6", "space_group": "C2/c", "property": "orbital make-up of the electronic states", "method": {"name": "r²SCAN, with Löwdin's projections of the states", "program": "our DFT code", "known_error": "In our tests on 61 crystals, our DFT code and VASP agreed within 0.05 eV on a centre and 1 point on a share nine times in ten, but another choice of orbitals often changes a share by 10 to 60% of itself, and typically moves a centre by 0.1 eV, or by 0.3 for an early metal's d and 0.7 for a metal's p."}, "notes": ["Our DFT code projects the states on free atoms' orbitals, made orthogonal by Löwdin's method, and our own script averages over energy, so counts and shares are approximate.", "A shell's centre is the mean energy of the middle 80% of its filled states, over all its element's atoms, and its marks are the means around their 10% and 90% points. Its count includes its share of the bonds, so a formally empty shell has one too.", "Energies are from the Fermi level, and states are counted down to −12 eV, or −17 for Sc 3d. A shell may have gaps between its marks, so its centre is a mean and needn't be a level. Weight in a distant band can pull a mark far out, and the centre too.", "Densities of states are of both spins, and are converged to about 5%, except beside narrow peaks and in dips. Those at the Fermi level are averaged over about 0.1 eV, so beside a steep edge they take in its tail.", "The d shell of Sc is wide enough to take in part of the neighbours' states, so its weight in the filled states and at the Fermi level can be too high.", "These states are calculated without spin–orbit coupling, which would split Au 5d."], "caution": "Some of these results are doubtful; see the notes after them.", "values": {"filled_shells": {"Sc 3d": {"electrons_per_atom": 1.9, "centre_eV": -2.85, "lower_mark_eV": -6.3, "upper_mark_eV": -0.3}, "Au 5d": {"electrons_per_atom": 9.7, "centre_eV": -4.91, "lower_mark_eV": -6.4, "upper_mark_eV": -3.3}}, "states_at_the_fermi_level_per_eV_per_atom": 0.36, "mean_states_per_eV_per_atom_in_ranges_from_the_fermi_level": {"−1.5 to 0 eV": 0.29, "−0.3 to 0 eV": 0.34, "0 to 0.3 eV": 0.38, "0 to 1.5 eV": 0.41}, "shares_at_the_fermi_level_percent": {"Sc 3d": 22, "Au 5d": 14, "the rest": 64}, "states_at_the_fermi_level_per_eV_per_atom_of_its_element": {"Sc 3d": 0.73, "Au 5d": 0.076}}, "structure": {"cell": {"a": 13.32, "b": 9.842, "c": 4.987, "beta": 99.87}, "sites": [["Sc", "4e", 0, 0.1302, 0.25], ["Mg", "8f", 0.169, 0.3744, 0.0843], ["Au", "8f", 0.0583, 0.3789, 0.5276], ["Au", "8f", 0.1098, 0.122, 0.8053], ["Au", "8f", 0.2225, 0.1285, 0.3542]], "relaxed_in": "r²SCAN", "starting_structure": "a calculated one from the Alexandria database"}, "ground_state": {"method": "r²SCAN", "program": "our DFT code", "energy_above_hull_meV_per_atom": 59, "magnetic_order": "none"}, "notes_on_the_results": {"notes": ["Within 1.5 eV of the Fermi level the density of states, per eV and atom and averaged over about 0.1 eV, is highest (0.56) at +1.30 eV. Within 1.5 eV of the Fermi level it is lowest (0.26) at −0.55 eV.", "The rest of the states lies in shells that aren't named, such as most elements' outer s, or in no orbital, as between the atoms. At the Fermi level it is so large that the named shells are a poor description. Most metals' empty p shells aren't projected on, so their neighbours' counts and shares take in part of that weight."]}, "run_times": {"this_property": ["Our DFT code, r²SCAN single point with density of states (18 atoms, 175 k-points, 1,134-point k-mesh for the density of states): 2.7 min on 16 vCPUs (Intel Xeon)."]}}